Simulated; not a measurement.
{"formula": "Cs2HgTe2", "space_group": "I4/mmm", "property": "effective masses", "method": {"name": "r²SCAN+rVV10 without spin–orbit coupling or phonons, as the bare bands' conductivity masses, averaged over each edge's carriers at 300 K", "program": "The DFT code and BoltzTraP2 26.3.1", "known_error": "In our tests against HSE06 with spin–orbit coupling, r²SCAN's mean masses were 8% off for the electrons of 12 semiconductors and 13% off for the holes of nine, which were mostly too light."}, "notes": ["A carrier's mass is the harmonic mean over directions.", "The distance to the next band is the least at one k-point, among the states within 0.1 eV of the edge.", "Spin–orbit coupling on its heavy atoms can change the masses markedly.", "Spin–orbit coupling splits a degenerate valence top, and can make the holes' density-of-states mass lighter.", "Coordinates of k are in the reciprocal axes of the conventional cell.", "The remaining notes are on the crystal's structure and ground state.", "The gap in r²SCAN+rVV10 is typically 20 to 30% too narrow, by our tests.", "With spin–orbit coupling a gap in r²SCAN+rVV10 is usually too narrow, so it needn't be nearer the real one than the gap without."], "caution": "The crystal's structure or ground state is in some doubt; see the notes after the results.", "values": {"electron_mass_mₑ": 0.43, "electron_masses_by_direction_mₑ": {"in the ab plane": 0.91, "along c": 0.21}, "electron_density_of_states_mass_mₑ": 0.53, "effective_density_of_conduction_states_at_300_K_per_cm3": 9.6e+18, "conduction_bottom_at": "Γ", "distance_to_the_next_conduction_band_eV": 1.62, "hole_mass_mₑ": 1.4, "hole_masses_by_direction_mₑ": {"in the ab plane": 1.1, "along c": 3.5}, "hole_density_of_states_mass_mₑ": 2.5, "effective_density_of_valence_states_at_300_K_per_cm3": 1e+20, "valence_top_at": "zone-boundary point k = (0, 0, 1)", "distance_to_the_next_valence_band_eV": 0.0}, "structure": {"cell": {"a": 5.493, "c": 18.121}, "sites": [["Cs", "4e", 0, 0, 0.3516], ["Hg", "2a", 0, 0, 0], ["Te", "4e", 0, 0, 0.1437]], "relaxed_in": "r²SCAN+rVV10", "starting_structure": "a calculated one, made by putting other elements into a structure from the Materials Project or the Crystallography Open Database and relaxing it with the learned potential PET-OMat"}, "ground_state": {"method": "r²SCAN+rVV10", "program": "dft", "energy_above_hull_meV_per_atom": 80, "magnetic_order": "none"}, "notes_on_the_results": {"notes": ["Two bands meet at the valence top, to within 5 meV.", "The remaining notes are on the crystal's structure and ground state.", "The crystal lies 80 meV per atom above another structure of this formula, one from our own calculations in space group Ibam."]}, "run_times": {"this_property": ["r²SCAN+rVV10 single point with band energies (5 atoms, 36 k-points, bands at 30 k-points): 18 s on 4 vCPUs (Intel Xeon).", "r²SCAN+rVV10 single point with band energies, 5 runs (5 atoms, 36 k-points): from 4 s (bands at 226 k-points) to 14 s (bands at 136 k-points) on 16 vCPUs, summing to 54 s.", "BoltzTraP2, band interpolation and Boltzmann transport (5 atoms, 3 bands, 530 irreducible k-points): 11 s on 4 vCPUs (AMD EPYC).", "Together these used 16 vCPU-minutes."]}}